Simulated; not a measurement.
{"title": "Selective deposition: binding and first reactions of Hf(NO₃)₄ [tetrakis(nitrato)hafnium] on bare Co(0001)", "notation": "A star marks what is bound to the surface. NO₃ is nitrato.", "series": [{"series": "Selective deposition: Hf(NO₃)₄ [tetrakis(nitrato)hafnium] on each surface", "what_changes": "the surface"}, {"series": "Selective deposition: each precursor on bare Co(0001)", "what_changes": "the precursor"}], "method": {"slab": "The slab was cut from the bulk crystal, with 4 atomic layers. The lowest 2 are held at the bulk's places. For this record DFT relaxed all but the 32 held atoms of the slab's 64 (Co₆₄), in a periodic cell of 9.85 by 9.85 Å at 120° (0.84 nm²) that is 27.5 Å high.", "dft": "Plane-wave PAW DFT in our DFT code, with a cutoff of 540 eV (around which the plane waves fade out), a 3×3 mesh of k-points shifted from Γ by 0.5 and 0.5 of a step, Gaussian smearing of 0.2 eV and a dipole correction. Each gas is one molecule in a box, at the same cutoff. Structures were converged on r²SCAN+rVV10's own forces, to 0.03 eV/Å unless a doubt says otherwise, by our optimiser, in which a learned potential only chooses the next point. Each energy is then a single point with a search for lower electronic states, magnetic ones included. That search keeps the slab's magnetic order.", "search_for_poses": "Poses of the whole molecule were proposed by the learned potential PET-MAD-S 1.6.0, the learned potential PET-OMat-S 1.0.0 and another learned potential, from 320 starts and by brief heating. DFT relaxed 10 of the lowest. The bound state is the lowest that stayed whole, of those and of the reactions' own starts, and a lower one may exist.", "search_for_reactions": "The sorts of reaction were chosen by rule, from the molecule's groups and the face's sites. Each was searched with the potential PET-MAD (PET-MAD-S 1.6, learned from r²SCAN without spin), with D3(BJ) added, from many docked starts at a few sites of each kind and from the lowest poses, by climbing from half-made bonds and by driving them. DFT followed the likeliest paths of the likeliest sorts, going by their tops and by how firmly their products are held. A product is its own path's, and a lower one may lie at another site. A saddle has a negative curvature in DFT, and was followed down on both sides. No barrier was searched for between the gas, the bound state and a path's own start. A lower path, or another reaction altogether, may exist.", "warnings": "The optimiser's points go through the program's interface for dynamics, which can warn of a trajectory's energy whenever the search jumps to an unrelated structure. A real change of electronic state at a given structure shows against its single point, and is then listed as a doubt.", "states": "All of these are r²SCAN+rVV10's, unless a key names another method. An atom's number is its place in the cell, and a bonded neighbour is any atom within about 1.3 times the sum of the covalent radii, which at a saddle can be a mere contact. Energies count from the surface before the step, with any arriving gas far away. An imaginary wavenumber is from DFT's curvature along a direction that the optimiser's model gave, so its size is a lower limit. Atoms' moments are Hirshfeld's. Where a molecule has no bound empty level, its LUMO is a state of its box. A d band's centre is taken from 10 eV below the Fermi level to 5 eV above. The dipole is the whole cell's, and is positive where its positive end is on top. Lists of vibrations hold the other atoms still, and so can give a smaller imaginary one. Positions are those of the molecule and the atoms that hold it, with the vacuum along +z."}, "known_errors": ["This method's transition states missed our check against measurements: r²SCAN+rVV10 put 18 of 19, mostly of small molecules on silicon and metals, lower against the gas than experiments do, and was off by 0.38 eV on average (76% of their mean size, or 3.7 decades in a rate at 250 °C), and rev-vdW-DF2 by 0.30 eV (59%). A second check judged r²SCAN+rVV10's mean errors by pass marks that we fixed beforehand. Its measurements are mostly of small molecules, and its desorptions mostly of weakly bound ones, near 200 K. The 55 free-energy barriers to desorption from metals were 22% off, mostly too high, which passes, but is no better than guessing one value for all (rev-vdW-DF2 was 30% off, mostly too low, and misses). Without Au and Ag r²SCAN+rVV10's error is 32%, which would miss. The 31 on bare oxides and graphite were 18% off, which passes (rev-vdW-DF2 was 29% off, and misses). The 20 prefactors of desorption were 1.5 decades off, mostly too high, which only just passes, but is no better than guessing one value for all. The 16 free-energy barriers to a first reaction on metals were 26% off, mostly too low, which misses (rev-vdW-DF2 was 26% off, mostly too low, and misses). The 14 free-energy barriers to a layer's decomposition on metals were 51% off, mostly too high, which misses, and is no better than guessing one value for all (rev-vdW-DF2 was 50% off, and misses). The worst was four times too high, in a perfect layer that left its fragments no free site, and 3 more layers gave no value. The 10 chances that a precursor reacts at a collision were 4.2 decades off, too high in 8, which misses, and is no better than guessing one value for all (rev-vdW-DF2 was 4.0 decades off, too high in 8, and misses). About half of those references are our estimates from the dose that saturates a face, whereas the calculation is for its best site. The 12 chances that H₂ or CH₄ reacts at a collision with a metal were 1.6 decades off, too high in 12, which passes (rev-vdW-DF2 was 1.0 decades off, too high in 10, and passes). The 43 full layers' densities were 27% off, which misses. On metals the outcome was right for 42 of 43 molecules that react on heating, and 18 of 27 that leave whole, which misses. Another 5 of its slowest cases hadn't ended. No rate was checked for a precursor of Mo, Ru or Hf, on a native oxide, or for any precursor on a layer.", "In r²SCAN+rVV10, 39 bound states moved by 0.02 eV on average (1% of the binding), and by 0.2 eV at most. The tops of 34 fastest reactions moved by 0.11 eV (11% of the barrier): four were lower by 0.1 to 0.5 eV, and three were higher, the worst by 0.8 and 1.2 eV. Once a slower reaction's top fell by 0.5 eV, which made it the fastest. Both searches share their potentials and their rules for sites, so they can miss the same path.", "Four cases with cobalt's spin, three of them on its oxide, were repeated in VASP as r²SCAN+rVV10 single points. Of their 14 energies, 12 agree within 0.03 eV (by 1% of their mean size, on average). The other two are 0.4 and 1.1 eV higher in VASP (32% and 24%), which kept another spin in the first, and probably another electronic state in the second. Two repeats on the metal didn't finish.", "Outside the rates, energies are electronic ones, extrapolated to no smearing, with no zero-point, thermal or entropy terms and no spin–orbit coupling. They hold for this slab and coverage, and the slab's size wasn't varied for this case.", "The face is one ideal slab, without steps, defects or impurities other than any that its description names, and it carries one such molecule in each cell.", "These are calculated steps on ideal slabs, and no forecast of whether or where a film grows, even where the methods agree. A rule that we built on such steps called 22 of 50 published cases of selective deposition rightly (44%), where always saying “no selectivity” gets 25."], "doubts": ["Some of these results are doubtful; see the notes after them."], "binding": {"value": {"quantity": "adsorption energy, which is negative where it binds. With its sign turned it's the barrier to desorption, if none lies in the way of adsorption", "eV": {"r²SCAN+rVV10": -2.66, "optB88-vdW": -2.33, "rev-vdW-DF2": -2.06, "RPBE": 0.2}}, "relaxed_poses_above_the_lowest_in_r²SCAN+rVV10_eV": "0.00 (it reacted), 0.35 (it reacted), 0.38 (it reacted), 2.23 (it reacted), 4.46 (it reacted), 4.90 (it reacted), 4.98 (it reacted), 5.13 (it reacted), 6.47, 6.47. These are the relaxations' own energies, before any search for a lower magnetic state.", "held_by": "1 bond between its N and the face's Co and 5 bonds between its O and the face's Co", "shortest_distances_Å": {"its N to the face's Co": 1.99, "its O to the face's Co": 2.0}, "its_most_stretched_bond": "N–O, by 20%", "states": {"the surface alone": {"bonded_neighbours_Å": {"Co49": "9 Co at 2.39 to 2.46", "Co64": "9 Co at 2.39 to 2.46"}, "bader_charges_e": {"Co49": -0.02, "Co64": -0.02}, "moments_muB": {"cell": 114.57, "Co49": 1.8, "Co64": 1.8}, "work_function_eV": 5.11, "d_band_centres_from_the_fermi_level_eV": {"Co49": -1.72, "Co64": -1.72}, "cell's_moment_by_method_muB": {"r²SCAN+rVV10": 114.6, "rev-vdW-DF2": 106.6, "optB88-vdW": 106.2, "RPBE": 107.5}, "dipole_e_Å": 0.02}, "the free molecule": {"bonded_neighbours_Å": {"Hf65": "8 O at 2.18 to 2.18, N71 2.62, N79 2.62, N67 2.62, N75 2.62", "N67": "O68 1.18, O66 1.29, O69 1.30, Hf65 2.62", "O68": "N67 1.18"}, "bader_charges_e": {"Hf65": 2.7, "N67": 0.92, "O68": -0.37}, "homo_lumo_gap_eV": {"r²SCAN+rVV10": 4.41}}, "the bound molecule": {"bonded_neighbours_Å": {"Co49": "N67 1.99, 9 Co at 2.38 to 2.65", "Co64": "O68 2.00, 9 Co at 2.39 to 2.65", "Hf65": "8 O at 2.07 to 2.30, N75 2.62, N67 2.62, N71 2.66, N79 2.70", "N67": "O69 1.36, O68 1.41, O66 1.48, Co49 1.99, Hf65 2.62", "O68": "N67 1.41, Co64 2.00, Co52 2.06"}, "bader_charges_e": {"Co49": 0.16, "Co64": 0.23, "Hf65": 2.68, "N67": 0.35, "O68": -0.7, "sum over the atoms from the gas": -1.49}, "moments_muB": {"cell": 115.36, "Co49": 1.76, "Co64": 1.86, "Hf65": 0.0, "N67": 0.02, "O68": 0.12}, "work_function_eV": 5.49, "dipole_e_Å": -0.15}}, "vibrations": {"method": "r²SCAN+rVV10, harmonic, with imaginary wavenumbers written as negative", "moving_atoms": "HfN4O12", "zero_point_energy_less_the_reactants_eV": -0.07, "wavenumbers_per_cm": [1693, 1648, 1507, 1263, 1216, 1204, 1016, 1011, 997, 931, 822, 807, 798, 790, 786, 776, 772, 705, 703, 698, 668, 631, 621, 512, 408, 374, 345, 319, 308, 299, 294, 281, 258, 243, 229, 219, 193, 179, 175, 170, 144, 125, 106, 98, 87, 72, 54, 51, 38, 29, 22]}, "positions_Å": "Co49 1.26 0.81 11.99; Co50 -0.02 2.91 12.01; Co52 2.46 -1.44 12.14; Co55 1.25 5.01 12.13; Co61 -1.24 0.68 12.09; Co64 -0.02 -1.52 12.05; Hf65 -0.44 1.60 15.69; O66 -0.62 0.36 14.01; N67 0.84 0.24 13.85; O68 1.11 -1.14 13.66; O69 1.30 0.66 15.06; O70 -1.78 3.20 16.48; N71 -2.78 2.89 15.72; O72 -3.81 3.47 15.69; O73 -2.51 1.87 14.95; O74 -1.40 0.17 17.01; N75 -0.60 0.39 18.00; O76 -0.66 -0.17 19.04; O77 0.28 1.30 17.72; O78 -0.06 3.08 14.06; N79 0.79 3.81 14.75; O80 1.38 4.74 14.22; O81 0.94 3.41 15.93"}, "reactions": [{"sort": "scission of its N–O bond", "equation": "Hf(NO₃)₄ → HfN₄O₁₂*, with its ring open", "reacting_bonds": {"where_the_path's_search_began": "with the molecule's N brought to a Co atom bonded to nine Co, and its O to a Co atom bonded to nine Co", "bonds_to_break": ["N67–O66"], "pairs_that_the_search_drew_together": ["N67–Co49", "O66–Co61"]}, "outcome": "One saddle was found on the path. The product has a lower form, which a learned potential found and DFT relaxed, and the way to it wasn't calculated. The reaction energy is that form's.", "doubts": ["Some of these results are doubtful; see the notes after them."], "values": [{"quantity": "barrier, from the bound molecule to the highest saddle", "eV": {"r²SCAN+rVV10": 0.03, "optB88-vdW": -0.02, "rev-vdW-DF2": 0.0, "RPBE": 0.04}, "agreement": "The slab's 3 methods with dispersion lie on both sides of zero, and span 0.05 eV."}, {"quantity": "energy of the highest saddle, from the reactants apart", "eV": {"r²SCAN+rVV10": -2.63, "optB88-vdW": -2.34, "rev-vdW-DF2": -2.06, "RPBE": 0.23}}, {"quantity": "reaction energy with all the products on the surface, from the reactants apart", "eV": {"r²SCAN+rVV10": -4.79, "optB88-vdW": -4.33, "rev-vdW-DF2": -4.05, "RPBE": -1.25}}], "notes": ["In the potential, 12 of the 14 paths that were found reached the product with no saddle."], "states": [{"state": "the path's start", "is": "a minimum", "energy_eV": -2.66, "lengths_Å": {"N67–O66": 1.47, "N67–Co49": 1.99, "O66–Co61": 2.04}, "bonded_neighbours_Å": {"Co49": "N67 1.99, 9 Co at 2.38 to 2.65", "Co61": "O66 2.04, 9 Co at 2.44 to 2.53", "O66": "N67 1.47, Co61 2.04, Hf65 2.10", "N67": "O69 1.36, O68 1.41, O66 1.47, Co49 1.99, Hf65 2.62"}, "bader_charges_e": {"Co49": 0.16, "Co61": 0.2, "O66": -0.81, "N67": 0.35, "sum over the atoms from the gas": -1.49}, "moments_muB": {"cell": 115.36, "Co49": 1.76, "Co61": 1.83, "O66": 0.02, "N67": 0.02}, "work_function_eV": 5.49, "dipole_e_Å": -0.15, "other_bonds_since_the_reactants": "Co50–O78, Co52–O68, Co55–O80 and Co64–O68 formed"}, {"state": "the saddle", "is": "a saddle", "energy_eV": -2.63, "lengths_Å": {"N67–O66": 1.64, "N67–Co49": 1.99, "O66–Co61": 1.97}, "imaginary_wavenumber_per_cm": 244, "bonded_neighbours_Å": {"Co49": "N67 1.99, 9 Co at 2.38 to 2.65", "Co61": "O66 1.97, 9 Co at 2.44 to 2.53", "O66": "N67 1.64, Co61 1.97, Hf65 2.06", "N67": "O69 1.34, O68 1.37, O66 1.64, Co49 1.99, Hf65 2.65"}, "bader_charges_e": {"Co49": 0.15, "Co61": 0.22, "O66": -0.88, "N67": 0.35, "sum over the atoms from the gas": -1.52}, "moments_muB": {"cell": 115.4, "Co49": 1.74, "Co61": 1.82, "O66": 0.04, "N67": 0.01}, "work_function_eV": 5.51, "dipole_e_Å": -0.16, "other_bonds_since_the_reactants": "Co50–O78, Co52–O68, Co55–O80 and Co64–O68 formed"}, {"state": "the path's end", "is": "a minimum", "energy_eV": -4.58, "lengths_Å": {"N67–O66": 3.19, "N67–Co49": 1.9, "O66–Co61": 1.97}, "bonded_neighbours_Å": {"Co49": "N67 1.90, 9 Co at 2.40 to 2.58", "Co61": "O66 1.97, 9 Co at 2.33 to 2.58, Hf65 3.04", "O66": "Co61 1.97, Co57 2.04, Co60 2.05, Hf65 1.98", "N67": "O69 1.32, O68 1.34, Co49 1.90, Co64 2.11"}, "bader_charges_e": {"Co49": 0.16, "Co61": 0.15, "O66": -1.2, "N67": 0.09, "sum over the atoms from the gas": -2.1}, "moments_muB": {"cell": 115.42, "Co49": 1.64, "Co61": 1.79, "O66": 0.1, "N67": -0.07}, "work_function_eV": 5.56, "dipole_e_Å": -0.18, "other_bonds_since_the_reactants": "Co50–O78, Co52–O68, Co55–O80, Co57–O66, Co60–O66, Co61–Hf65, Co62–O73, Co64–N67 and 1 more formed, and Hf65–N79 and Hf65–O81 parted"}, {"state": "the settled product", "bonded_neighbours_Å": {"Co49": "O68 2.03, N67 2.12, 9 Co at 2.47 to 2.57", "Co61": "O66 1.97, 9 Co at 2.33 to 2.53, Hf65 3.23", "O66": "Co61 1.97, Co57 1.99, Co60 1.99, Hf65 2.01", "N67": "O69 1.32, O68 1.35, Co64 1.92, Co49 2.12"}, "bader_charges_e": {"Co49": 0.24, "Co61": 0.21, "O66": -1.21, "N67": 0.1}, "moments_muB": {"cell": 115.37, "Co49": 1.72, "Co61": 1.84, "O66": 0.11, "N67": -0.07}, "work_function_eV": 5.5, "dipole_e_Å": -0.16}], "vibrations_at_its_top": {"method": "r²SCAN+rVV10, harmonic, with imaginary wavenumbers written as negative", "moving_atoms": "HfN4O12", "zero_point_energy_less_the_reactants_eV": -0.1, "wavenumbers_per_cm": [1691, 1643, 1513, 1263, 1216, 1204, 1032, 1014, 1010, 937, 872, 799, 798, 789, 781, 776, 731, 704, 700, 697, 669, 645, 582, 403, 359, 346, 318, 315, 301, 297, 276, 263, 235, 224, 219, 191, 175, 171, 168, 141, 129, 122, 103, 96, 71, 56, 52, 41, 29, 22, -233]}, "positions_Å": {"the saddle": "Co49 1.26 0.81 12.00; Co50 -0.02 2.90 12.00; Co52 2.47 -1.45 12.13; Co55 1.25 5.00 12.13; Co61 -1.23 0.69 12.09; Co64 -0.01 -1.51 12.08; Hf65 -0.54 1.55 15.61; O66 -0.71 0.32 13.96; N67 0.92 0.18 13.86; O68 1.14 -1.16 13.72; O69 1.26 0.63 15.07; O70 -1.83 3.16 16.42; N71 -2.82 2.93 15.62; O72 -3.83 3.57 15.60; O73 -2.59 1.94 14.82; O74 -1.60 0.14 16.87; N75 -0.82 0.32 17.90; O76 -0.96 -0.25 18.93; O77 0.11 1.18 17.66; O78 -0.08 3.06 14.04; N79 0.77 3.76 14.75; O80 1.38 4.70 14.24; O81 0.89 3.35 15.93", "the settled product": "Co49 1.27 0.70 12.19; Co50 0.01 2.83 12.06; Co52 2.55 -1.43 12.04; Co57 -3.71 0.66 12.02; Co58 -4.97 2.88 12.08; Co60 -2.48 -1.41 12.14; Co61 -1.25 0.72 11.90; Co62 -2.49 2.91 12.04; Co64 -0.01 -1.49 12.06; Hf65 -1.63 0.88 15.10; O66 -2.38 0.13 13.40; N67 0.58 -0.64 13.67; O68 1.92 -0.48 13.70; O69 0.05 -0.26 14.82; O70 -3.72 1.63 15.70; N71 -3.83 2.40 14.70; O72 -4.89 2.72 14.18; O73 -2.68 2.67 14.13; O74 -2.59 -0.96 15.86; N75 -2.21 -0.77 17.08; O76 -2.45 -1.50 17.98; O77 -1.54 0.34 17.21; O78 -0.14 2.35 14.08; N79 -0.06 3.15 15.13; O80 0.51 4.19 15.11; O81 -0.68 2.65 16.13"}, "notes_on_the_results": {"doubts": ["Another proposed path, which might be lower, came to nothing in DFT. It reacted in another way first."]}}], "other_sorts_that_were_searched": [{"sort": "scission of its Hf–NO₃ bond", "equation": "Hf(NO₃)₄ → Hf(NO₃)₃* + NO₃*", "outcome": "The potential ranked it behind those above, so DFT didn't follow it."}], "rates": {"about": "Rates are by transition-state theory, from each named method's energies on r²SCAN+rVV10's structures, with a value for each temperature. The spread is the range of the methods' logarithms. rev-vdW-DF2 and optB88-vdW are close kin, so their agreement shows little. Gases are ideal, with their translation, rigid rotation, symmetry number and spin. Calculated vibrations are r²SCAN+rVV10's harmonic ones, of the whole molecule and of the surface's light atoms that it engages. A small imaginary one counts as real, and any under 50 cm⁻¹ is raised to that. Every site is taken to cover 0.2 nm², to match the calculated one, to ignore its neighbours and to trap each molecule that strikes it while it's empty. Desorption follows from that by detailed balance. “At once” marks a constant over kT/h, about 10¹³ s⁻¹, where this theory fails and no spread is given. A reaction's rate is how fast an unreacted site is converted for good, if that were its only reaction. A product can fall back until its by-product leaves, or until a further step uses it up, which is assumed to take a second. Only the time that a site spends unreacted is counted, so a rate can exceed that step's. The rate includes the wait for a molecule, so it can't exceed the collisions, and methods that all reach that limit may still differ on the barrier. Tunnelling, other conformers and a weakly bound molecule's free gliding are left out, so the spread isn't the whole error. These are single steps on an ideal face, and not rates of growth.", "celsius": [150, 250, 350, 450], "gas_pressure_Pa": 10, "log10_collisions_with_a_site_per_second": [4.1, 4.0, 4.0, 4.0], "the_whole_molecule": {"vibrations": "calculated", "entropy_of_adsorption_J_per_mol_K_at_250_C_and_1_bar": -224, "desorption": {"log10_prefactor_per_second_at_250_C": 19.5, "arrhenius_activation_energy_eV_at_250_C": {"r²SCAN+rVV10": 2.64, "rev-vdW-DF2": 2.05, "optB88-vdW": 2.31}, "log10_rate_constant_per_second": {"r²SCAN+rVV10": [-12.0, -5.9, -1.9, 1.0], "rev-vdW-DF2": [-4.9, -0.2, 3.0, 5.2], "optB88-vdW": [-8.0, -2.7, 0.8, 3.4], "spread": [7.1, 5.7, 4.9, 4.2]}}, "log10_share_of_sites_taken_if_it_did_not_react": {"r²SCAN+rVV10": [0.0, 0.0, 0.0, 0.0], "rev-vdW-DF2": [0.0, 0.0, 0.0, -1.2], "optB88-vdW": [0.0, 0.0, 0.0, -0.1], "spread": [0.0, 0.0, 0.0, 1.2]}}, "reactions": [{"equation": "Hf(NO₃)₄ → HfN₄O₁₂*, with its ring open", "vibrations": "calculated", "over_its_transition_state_from_the_bound_molecule": {"log10_prefactor_per_second_at_250_C": 13.1, "arrhenius_activation_energy_eV_at_250_C": {"r²SCAN+rVV10": 0.02}, "log10_rate_constant_per_second": {"r²SCAN+rVV10": [12.8, 12.9, 12.9, 12.9], "rev-vdW-DF2": ["at once", "at once", 13.1, 13.1], "optB88-vdW": ["at once", "at once", "at once", "at once"]}}, "log10_reverse_rate_constant_per_second": {"r²SCAN+rVV10": [-12.8, -7.9, -4.5, -2.1], "rev-vdW-DF2": [-10.8, -6.3, -3.2, -0.9], "optB88-vdW": [-10.9, -6.3, -3.2, -1.0], "spread": [2.0, 1.6, 1.3, 1.2]}, "log10_chance_that_a_colliding_molecule_reacts_before_it_leaves": {"r²SCAN+rVV10": [0.0, 0.0, 0.0, 0.0], "rev-vdW-DF2": [0.0, 0.0, 0.0, 0.0], "optB88-vdW": [0.0, 0.0, 0.0, 0.0], "spread": [0.0, 0.0, 0.0, 0.0]}, "log10_rate_per_site_per_second": {"r²SCAN+rVV10": [4.1, 4.0, 4.0, 4.0], "rev-vdW-DF2": [4.1, 4.0, 4.0, 4.0], "optB88-vdW": [4.1, 4.0, 4.0, 4.0], "spread": [0.0, 0.0, 0.0, 0.0]}}]}, "notes_on_the_results": {"doubts": ["The search for poses also met a reacted state (Hf(NO₃)₄ → HfN₄O₁₁* + O*) at about -9.1 eV in r²SCAN+rVV10, below the bound molecule and every product on the surface that is given. No path to it is given, so the molecule may be held more firmly than these values and rates suggest."]}, "run_times": ["placing of the adsorbate's starts, by geometry alone: 6 s on 4 vCPUs (Intel Xeon).", "relaxations with a learned potential, and not DFT, 2 runs (81 atoms): 1 to 43 s each on one shared H100.", "anneals by molecular dynamics, and relaxations with a learned potential, and not DFT, 2 runs (81 atoms): 46 to 67 s each on one shared H100.", "search for poses with the learned potential PET-MAD-S 1.6.0 and D3 (81 atoms): 929 s on 16 vCPUs (AMD EPYC).", "search for poses with the learned potential PET-OMat-S 1.0.0 and D3 (81 atoms): 969 s on 16 vCPUs (AMD EPYC).", "r²SCAN+rVV10 relaxation in our DFT code, with the learned potential PET-OMat choosing the steps (64 atoms): 380 s on 16 vCPUs (AMD EPYC).", "r²SCAN+rVV10 single point in our DFT code, with a search for lower electronic states, 6 runs (64 to 81 atoms): 351 to 1,424 s each on 16 vCPUs (AMD EPYC, Intel Xeon).", "r²SCAN+rVV10 relaxation of a molecule in our DFT code, with the learned potential PET-MAD choosing the steps (17 atoms): 43 s on 16 vCPUs (AMD EPYC).", "r²SCAN+rVV10 single point of a molecule in our DFT code, with a search for lower electronic states (17 atoms): 58 s on 16 vCPUs (AMD EPYC).", "r²SCAN+rVV10 relaxation in our DFT code, with the learned potential PET-MAD choosing the steps, 11 runs (81 atoms): 860 to 4,870 s each on 16 vCPUs (AMD EPYC, Intel Xeon).", "search for the step's paths with the learned potential PET-MAD and D3(BJ), 2 runs (81 atoms): 2,577 to 3,912 s each on 32 vCPUs (AMD EPYC).", "r²SCAN+rVV10 search for saddles and their ends in our DFT code, with the learned potential PET-MAD choosing the steps (81 atoms): 19,279 s on 32 vCPUs (Intel Xeon).", "rev-vdW-DF2 single point in our DFT code, with a search for lower electronic states, 3 runs (64 to 81 atoms): 185 to 823 s each on 16 vCPUs (AMD EPYC, Intel Xeon).", "optB88-vdW single point in our DFT code, with a search for lower electronic states, 3 runs (64 to 81 atoms): 155 to 1,227 s each on 16 vCPUs (AMD EPYC, Intel Xeon).", "RPBE single point in our DFT code, with a search for lower electronic states, 3 runs (64 to 81 atoms): 143 to 284 s each on 16 vCPUs (AMD EPYC).", "rev-vdW-DF2 single point of a molecule in our DFT code, with a search for lower electronic states (17 atoms): 25 s on 16 vCPUs (AMD EPYC).", "optB88-vdW single point of a molecule in our DFT code, with a search for lower electronic states (17 atoms): 22 s on 16 vCPUs (AMD EPYC).", "RPBE single point of a molecule in our DFT code, with a search for lower electronic states (17 atoms): 14 s on 16 vCPUs (AMD EPYC).", "rev-vdW-DF2 single points on 3 structures in our DFT code, with a search for lower electronic states (81 atoms): 660 s on 16 vCPUs (AMD EPYC).", "optB88-vdW single points on 3 structures in our DFT code, with a search for lower electronic states (81 atoms): 634 s on 16 vCPUs (AMD EPYC).", "RPBE single points on 3 structures in our DFT code, with a search for lower electronic states (81 atoms): 689 s on 16 vCPUs (AMD EPYC).", "r²SCAN+rVV10 force constants by finite differences in our DFT code, 13 runs (17 to 81 atoms): 1,640 to 9,697 s each on 16 vCPUs (AMD EPYC, Intel Xeon)."]}